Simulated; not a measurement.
{"formula": "SrNiSn", "space_group": "P4/nmm", "property": "orbital make-up of the electronic states", "method": {"name": "r²SCAN, with Löwdin's projections of the states", "program": "our DFT code", "known_error": "In our tests on 61 crystals, our DFT code and VASP agreed within 0.05 eV on a centre and 1 point on a share nine times in ten, but another choice of orbitals often changes a share by 10 to 60% of itself, and typically moves a centre by 0.1 eV, or by 0.3 for an early metal's d and 0.7 for a metal's p."}, "notes": ["Our DFT code projects the states on free atoms' orbitals, made orthogonal by Löwdin's method, and our own script averages over energy, so counts and shares are approximate.", "A shell's centre is the mean energy of the middle 80% of its filled states, over all its element's atoms, and its marks are the means around their 10% and 90% points. Its count includes its share of the bonds, so a formally empty shell has one too.", "Energies are from the Fermi level, and states are counted down to −12 eV, or −17 for Sn 5s and Sn 5p. A shell may have gaps between its marks, so its centre is a mean and needn't be a level. Weight in a distant band can pull a mark far out, and the centre too.", "Densities of states are of both spins, and are converged to about 5%, except beside narrow peaks and in dips. Those at the Fermi level are averaged over about 0.1 eV, so beside a steep edge they take in its tail.", "The rest of the states lies in shells that aren't named, such as most elements' outer s, or in no orbital, as between the atoms. Most metals' empty p shells aren't projected on, so their neighbours' counts and shares take in part of that weight.", "The empty d shell of Sr is projected on for the shares, and not for the counts.", "The d shell of Sr is wide enough to take in part of the neighbours' states, so its weight at the Fermi level can be too high.", "These states are calculated without spin–orbit coupling, which would split Sn 5p."], "structure": {"origin_choice": 2, "cell": {"a": 4.569, "c": 7.207}, "sites": [["Sr", "2c", 0.25, 0.25, 0.3141], ["Ni", "2a", 0.75, 0.25, 0], ["Sn", "2c", 0.25, 0.25, 0.8275]], "relaxed_in": "r²SCAN", "starting_structure": "a calculated one from the Alexandria database"}, "values": {"filled_shells": {"Ni 3d": {"electrons_per_atom": 9.0, "centre_eV": -1.59, "lower_mark_eV": -2.6, "upper_mark_eV": -0.7}, "Sn 5s": {"electrons_per_atom": 1.6, "centre_eV": -7.58, "lower_mark_eV": -8.7, "upper_mark_eV": -4.6}, "Sn 5p": {"electrons_per_atom": 3.6, "centre_eV": -2.39, "lower_mark_eV": -4.0, "upper_mark_eV": -0.4}}, "states_at_the_fermi_level_per_eV_per_atom": 0.83, "mean_states_per_eV_per_atom_in_ranges_from_the_fermi_level": {"−1.5 to 0 eV": 1.37, "−0.3 to 0 eV": 0.88, "0 to 0.3 eV": 0.7, "0 to 1.5 eV": 0.52}, "shares_at_the_fermi_level_percent": {"Ni 3d": 38, "Sr 4d": 27, "Sn 5p": 27, "Sn 5s": 1, "the rest": 7}, "states_at_the_fermi_level_per_eV_per_atom_of_its_element": {"Sr 4d": 0.69, "Ni 3d": 0.94, "Sn 5s": 0.028, "Sn 5p": 0.67}}, "ground_state": {"method": "r²SCAN", "program": "our DFT code", "energy_above_hull_meV_per_atom": 90, "magnetic_order": "none"}, "notes_on_the_results": {"notes": ["Within 1.5 eV of the Fermi level the density of states, per eV and atom and averaged over about 0.1 eV, is highest (3.73) at −1.30 eV. It stays above half of that from −1.53 to −1.18 eV, which reaches beyond those 1.5 eV. Within 1.5 eV of the Fermi level it is lowest (0.26) at −0.80 eV.", "The remaining notes are on the crystal's structure and ground state.", "Another structure of this formula, one from OQMD in space group P2_1/c, lies 50 meV per atom below the crystal."]}, "run_times": {"this_property": ["Our DFT code, r²SCAN single point with density of states, 2 runs (6 atoms, 320 k-points, 2,025-point k-mesh for the density of states): 55 to 56 s each on 4 vCPUs (Intel Xeon).", "Of these, the runs added for the analysis of the shells (methods run: r²SCAN) used 3.7 vCPU-minutes.", "Of these, the runs added for the analysis of the Fermi level (methods run: r²SCAN) used 3.7 vCPU-minutes.", "A calculation may also rest on runs that weren't added for it."]}}